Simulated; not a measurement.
{"formula": "VCo3Ni4", "space_group": "I4/mmm", "property": "magnetocrystalline anisotropy and orbital moments", "method": {"name": "r²SCAN with spin–orbit coupling, in the projected form, by second variation, summed by tetrahedra", "program": "dft", "known_error": "On 20 ferromagnetic metals in our tests, given their measured structures and orders, it had the measured easy direction for 16 and the anisotropy constant within a factor of two for 10, but another order can reverse its sign. r²SCAN has no unique form for spins that can tilt. On 60 random magnets with small cells, in the DFT code but with smearing, older PAW data and coarser k-meshes, the spin–orbit part in its multicollinear form, which we trust less, differed from the projected form's by a median of 21%, and had the other sign for 6. In the projected form, second variation came within 10% of self-consistent runs for 56 of the 58 of those that had both."}, "notes": ["The anisotropy is for 0 K, and includes the dipolar energy. We haven't tested the orbital moments against measurements.", "The remaining notes are on the crystal's structure and ground state.", "r²SCAN puts the magnetic metals Cr, Fe and Co too low in energy beside many of their compounds, so one that has been made can seem unstable, most of all where that element is among its competing phases.", "r²SCAN can give a metal moments that are too large, or that the real one lacks, and can choose the wrong order."], "caution": "Some of these results are doubtful; see the notes after them.", "structure": {"cell": {"a": 3.454, "c": 14.547}, "sites": [["V", "2a", 0, 0, 0], ["Co", "2b", 0, 0, 0.5], ["Co", "4e", 0, 0, 0.2515], ["Ni", "8g", 0, 0.5, 0.1243]], "relaxed_in": "r²SCAN", "starting_structure": "a calculated one from the Alexandria database"}, "values": {"anisotropy_constant_MJ_per_m3": 0.064, "anisotropy_energy_meV_per_magnetic_atom": 0.0044, "easy_axis": "c", "direction_is_clear_of_the_k_point_error": false, "spin_magnetisation_T": 0.89, "orbital_moments_μB": {"spins along c": {"V": -0.012, "Co1": 0.051, "Co2": 0.089, "Ni": 0.035}, "spins along a": {"V": -0.006, "Co1": 0.049, "Co2": 0.079, "Ni": 0.027}}}, "ground_state": {"method": "r²SCAN", "program": "dft", "energy_above_hull_meV_per_atom": 61, "magnetic_order": "ferrimagnetic"}, "notes_on_the_results": {"notes": ["In the calculated order, spins are opposed in all of the Co1–V pairs at 2.44 Å and in none of the Ni–Ni pairs at 2.44 Å. An element's sites are numbered as they come in the structure. The real crystal's pattern can be another.", "Spin–orbit coupling is added to the collinear state by second variation. In r²SCAN the spin moments within atomic spheres are V −0.59, Co1 1.47, Co2 2.07, Ni 0.57 μB. The magnetic atoms are taken to be those of V, Co1, Co2 and Ni.", "The easy axis comes out as c. Spins at right angles to it, along a, cost 0.0044 meV per magnetic atom more, so K = 0.064 MJ/m³, to within about 0.050 from the k-points and how they are summed. K is too near its error, so which direction is easier isn't settled.", "In meV per magnetic atom, the energy along a less that along c is made of +0.0192 from spin–orbit coupling in second variation with smearing, −0.0067 from removing the smearing and −0.0081 from the dipolar fields between the atoms (without a sample's shape). Half the change in each element's spin–orbit energy is V +0.0009, Co +0.0039, Ni +0.0147. That splits what two elements cause together equally between them, and would add up to the first part if second order were exact.", "Orbital moments are means over a site's atoms, projected on orthogonalised (Löwdin) atomic orbitals, in second variation, and positive where parallel to the atom's spin.", "The anisotropy field 2|K|/M would be 0.182 T and the hardness 0.32, but no field, magnetic hardness or energy product is given as a value, since K's sign isn't settled.", "The dipolar part is summed over the spin density of the run without spin–orbit coupling. It leaves out each atom's field on itself, taking an atom to be all the points that lie nearest to it.", "In its projected form, r²SCAN sees the spin density only along the direction that is being tested, so a tilt of the spins away from that direction has no exchange field.", "The finest k-mesh has 4,096 points. The directions' energies are summed on it by tetrahedra, which have no smearing but converge more slowly with the k-mesh. The density, the spin and orbital moments and the elements' shares have a Gaussian smearing of 0.1 eV. The PAW data and the cutoff, of 561 eV, are the defaults of the DFT code."]}, "run_times": {"this_property": ["r²SCAN single point (8 atoms, 512 k-points, spin-polarised): 28 s on 4 vCPUs (Intel Xeon).", "NumPy and SciPy, dipolar sum over the spin density: 5 s on 4 vCPUs (Intel Xeon).", "r²SCAN single point with force-theorem magnetic anisotropy, continued from the converged state, 2 runs (8 atoms, 512 k-points, spin-polarised): 69 s and 3.8 min (4,096-point k-mesh for the non-self-consistent bands) on 4 vCPUs (Intel Xeon).", "Together these used 22 vCPU-minutes."]}}